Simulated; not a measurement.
{"formula": "Ag4(SeO4)I2", "space_group": "Pna2_1", "property": "refractive index and optical absorption", "method": {"name": "r²SCAN by independent particles, moved to HSE06's gap, without excitons, local fields, phonons or spin–orbit coupling", "program": "dft", "known_error": "In our tests on 54 crystals with direct gaps over 1.2 eV, it missed the refractive index measured below the gap by 3% on average, while Abbe numbers were about a quarter too high, and absorption near the edge was often only half the measured."}, "notes": ["If p, d or f levels of I form a band edge, spin–orbit coupling mixes them, which can brighten a weak or forbidden transition, though not one that parity forbids, and can shrink the spread between polarisations.", "The onsets share the error of HSE06's gap. In our tests on 80 compounds of Cu or Ag, HSE06 missed the measured gap by 0.35 eV on average, and was usually too narrow.", "The remaining notes are on the crystal's structure and ground state.", "r²SCAN puts Cu's and Ag's filled d levels too high, so such a compound's gap is typically 0.8 to 1.5 eV too narrow, and can close."], "caution": "Some of these results are doubtful; see the notes after them.", "structure": {"cell": {"a": 9.398, "b": 13.025, "c": 7.193}, "sites": [["Ag", "4a", 0.0277, 0.0227, 0], ["Ag", "4a", 0.034, 0.7609, 0.1854], ["Ag", "4a", 0.1193, 0.4114, 0.2564], ["Ag", "4a", 0.231, 0.1938, 0.1043], ["Se", "4a", 0.1856, 0.4307, 0.7583], ["I", "4a", 0.0474, 0.8139, 0.7714], ["I", "4a", 0.2402, 0.111, 0.7348], ["O", "4a", 0.1254, 0.3663, 0.9396], ["O", "4a", 0.1268, 0.3697, 0.5716], ["O", "4a", 0.1362, 0.5518, 0.7598], ["O", "4a", 0.1351, 0.9268, 0.2553]], "relaxed_in": "r²SCAN", "starting_structure": "a measured one from the Crystallography Open Database"}, "values": {"refractive_index_at_long_wavelengths": 2.19, "electronic_permittivity": 4.78, "refractive_index_at_589_nm": 2.3, "refractive_index_at_589_nm_by_polarisation": {"along a": 2.32, "along b": 2.3, "along c": 2.27}, "birefringence_at_long_wavelengths": 0.043, "birefringence_at_589_nm": 0.053, "abbe_number": null, "onset_of_direct_absorption_at_1_per_μm_eV": 2.84, "onset_above_band_gap_eV": 0.73, "onset_of_direct_absorption_at_10_per_μm_eV": 3.77, "direct_absorption_at_589_nm_per_μm": 0, "efficiency_of_an_ideal_solar_cell_0.5_μm_thick_by_direct_absorption_percent": 7.5}, "ground_state": {"method": "r²SCAN", "program": "dft", "energy_above_hull_meV_per_atom": 6, "magnetic_order": "none"}, "notes_on_the_results": {"notes": ["Every transition is moved up by 0.82 eV, which makes the least direct gap 2.12 eV, as in HSE06. That is also its band gap, to within 0.02 eV.", "The transition across r²SCAN's least direct gap, at Γ, is weak: its Kane energy 2|p|²/m is 0.02 eV, as a mean over polarisations (0.00 along a, 0.00 along b and 0.05 along c). The first transition at that point whose mean Kane energy is 1 eV or more lies 0.84 eV higher.", "Direct absorption that is under 1 per μm, but can still matter in a thick piece, begins at the least direct gap of 2.12 eV.", "Some polarisation reaches 1 per μm at 2.71 eV, and at 2.91 eV all of them do, a spread of 0.20 eV. By axis, it is first reached at 2.89 eV along a, 2.91 eV along b and 2.71 eV along c.", "Up to 9 eV, the mean ε₂, smoothed by 0.1 eV, has a peak of 4.5 at 4.9 eV.", "The mean index rises by 0.1052 from 656 to 486 nm, for an Abbe number of 12.3, which doesn't count, since the crystal absorbs at or near those wavelengths.", "Sunlight (AM1.5G) offers 12.3 mA/cm² above the band gap of 2.11 eV, of which a film 500 nm thick on a mirror, with no reflection at its front, absorbs 4.5. With only the radiative loss of a perfect absorber with that gap, a film's efficiency would be 7.5%.", "Spin–orbit coupling, which is left out, narrows the least direct gap by 0.06 eV, and may move the onsets by as much. The absorption at 589 nm could then be much stronger."]}, "run_times": {"this_property": ["HSE06 single point with band energies (44 atoms, 8 k-points, bands at 5 k-points): 4.0 min on 32 vCPUs (Intel Xeon).", "r²SCAN single point with independent-particle optics (44 atoms, 24 k-points, 468 bands, k·p interpolation between the k-points): 2.7 min on 16 vCPUs (Intel Xeon).", "r²SCAN single point with independent-particle optics (44 atoms, 24 k-points, 1 k-point for the optics, 61 empty bands): 2.7 min on 16 vCPUs (Intel Xeon).", "Together these used 3.6 vCPU-hours."]}}